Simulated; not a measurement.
{"formula": "UTe4Br5", "space_group": "P-1", "property": "surface energy and band edges", "of": {"face": "(0 1 1)", "termination": "Br, with U at 0.36 Å beneath it as cut"}, "method": {"name": "r²SCAN+rVV10 on a slab", "program": "dft", "known_error": "Magnets with a gap are untested, and on ten faces of other crystals ionisation energies were on average 0.8 eV too low in r²SCAN and 0.4 eV off in HSE06, and up to 1.7 and 1.1 too low."}, "notes": ["The slab was started in the crystal's magnetic order, and no other was tried at the face.", "Its f electrons can settle in other orbitals than the crystal's, which isn't checked directly. In our tests that moved a metal's surface energy by about 0.1 J/m², and made an oxide's far too high.", "The band edges are the crystal's own, and leave out the face's states in the gap.", "Layers, chains or molecules can stay where the learned potential left them, with forces under the limit, so the outer atoms' moves are unsure.", "The moments are sizes, for each element's outermost atoms, however deep those lie. Each is within a sphere whose radius is about 0.4 of its atom's shortest bond, so a change in that bond at the face changes the value by that alone.", "The cut parts a slightly buckled plane of atoms, and a face that ends in the whole plane can have very different values.", "The cut breaks 5.3 U–Br (2.90 to 2.95 Å) bonds per nm², for the two new faces together.", "The slab's atoms weren't shaken in DFT, so any distortion that orders the orbitals at the face may have been missed. In our tests with a U on six faces whose ions have a choice of orbitals, shaking lowered two surface energies, by 12 and 23%.", "The slab is bare and stoichiometric. A learned potential (PET-OMat) chose its cut and starting positions, from which r²SCAN+rVV10 relaxed it, with its middle held. A reconstruction may have been missed.", "The remaining notes are on the crystal's structure and ground state.", "A partly filled 5f shell has several states in r²SCAN, and a calculation can end in one that is up to 0.1 eV per atom above the lowest, with another gap and another ranking of the magnetic orders.", "The ground state's moments on uranium are the spins alone, without the orbital moments that spin–orbit coupling brings. The real moments on uranium, and their order, may be quite different, or they may vanish.", "r²SCAN puts the filled 5f levels of uranium too high and the empty ones too low, so the real gap may be much wider than r²SCAN's, as it was by 1.5 to 2 eV in our tests of three dioxides.", "With spin–orbit coupling a gap in r²SCAN+rVV10 is usually too narrow, so it needn't be nearer the real one than the gap without.", "r²SCAN+rVV10 can choose the wrong magnetic order, or give one to a crystal that really has none."], "caution": "The crystal's structure or ground state is in some doubt; see the notes after the results.", "structure": {"cell": {"a": 9.045, "b": 12.022, "c": 13.679, "alpha": 81.3, "beta": 75.89, "gamma": 78.96}, "sites": [["U", "2i", 0.0787, 0.283, 0.2608], ["U", "2i", 0.3748, 0.8057, 0.8042], ["Te", "2i", 0.0037, 0.7907, 0.1358], ["Te", "2i", 0.0023, 0.8511, 0.3132], ["Te", "2i", 0.2308, 0.3549, 0.7993], ["Te", "2i", 0.2283, 0.6746, 0.3857], ["Te", "2i", 0.3421, 0.3222, 0.5903], ["Te", "2i", 0.3815, 0.6057, 0.1967], ["Te", "2i", 0.4099, 0.8349, 0.3922], ["Te", "2i", 0.4626, 0.217, 0.8801], ["Br", "2i", -0.0052, 0.4875, 0.3602], ["Br", "2i", 0.0333, 0.8588, 0.8503], ["Br", "2i", 0.0394, 0.1332, 0.4322], ["Br", "2i", 0.1275, 0.4205, 0.0852], ["Br", "2i", 0.2633, 0.6693, 0.6846], ["Br", "2i", 0.291, 0.937, 0.9702], ["Br", "2i", 0.3408, 0.1144, 0.182], ["Br", "2i", 0.3595, 0.9739, 0.6453], ["Br", "2i", 0.3563, 0.3222, 0.3249], ["Br", "2i", 0.3764, 0.617, 0.9381]], "relaxed_in": "r²SCAN+rVV10", "starting_structure": "a measured one from the Crystallography Open Database", "slab": {"atoms": 120, "thickness_A": 27.9, "surface_cell": {"a": 9.04, "b": 16.79, "gamma": 93.5}}}, "values": {"surface_energy_J_per_m2": 0.3, "ionisation_energy_eV": 6.14, "electron_affinity_eV": 5.2, "gap_at_face_eV": 0.82, "filled_surface_states_above_valence_top_eV": 0.12, "tensile_surface_stress_averaged_over_directions_N_per_m": 0.0, "outer_atoms_move_out_from_slab_middle_A": {"Br": -0.05}, "moment_within_spheres_of_topmost_atoms_μB": {"U": 1.94}, "their_moment_within_spheres_in_the_crystal_μB": {"U": 1.95}}, "ground_state": {"method": "r²SCAN+rVV10", "program": "dft", "energy_above_hull_meV_per_atom": 0, "magnetic_order": "antiferromagnetic", "kind_of_order_is_decided_in_this_method": false}, "notes_on_the_results": {"notes": ["A calculation of the band edges in HSE06 failed.", "The values leave out spin–orbit coupling, which takes the crystal's gap from 0.94 to 0.83 eV, and can move both band edges.", "Another cut of this face gives 0.2 J/m².", "The remaining notes are on the crystal's structure and ground state.", "The magnetic order is undecided, since the lowest states are too close to rank with confidence.", "The gap depends on the order: in r²SCAN+rVV10 and on the same k-points, another state, with a net moment of 2.0 μB per formula unit, has a gap that is 0.05 eV narrower.", "The ground state's band edges weren't searched for again with spin–orbit coupling, so its gap with that may be too wide."]}, "run_times": {"this_property": ["The learned potential PET-OMat, first guess at the structure, which DFT may not use (40 atoms): 14 s on 4 vCPUs (AMD EPYC).", "The learned potential PET-OMat, screening and relaxations of candidate slabs, 3 runs (at most 96 atoms): from 59 s (1 face) to 7.3 min (12 faces) on 16 vCPUs (AMD EPYC), summing to 10 min.", "r²SCAN+rVV10 relaxation in a fixed cell, 10 runs (6 k-points, spin-polarised, cell with vacuum): from 7.1 min (40 atoms, 11 steps) to 54 min (80 atoms, 13 steps) on 16 vCPUs (Intel Xeon), summing to 3.5 h.", "r²SCAN+rVV10 relaxation in a fixed cell, 2 runs (120 atoms, 6 k-points, spin-polarised, cell with vacuum): 31 min (9 steps) and 34 min (11 steps) on 32 vCPUs (Intel Xeon).", "r²SCAN+rVV10 single point, 19 runs (spin-polarised): from 89 s (40 atoms, 4 k-points, cell with vacuum) to 25 min (80 atoms, 12 k-points, cell with vacuum) on 16 vCPUs, summing to 2.4 h.", "r²SCAN+rVV10 single point, 2 runs (120 atoms, 8 k-points, spin-polarised, cell with vacuum): 13 to 15 min each on 32 vCPUs (Intel Xeon).", "r²SCAN+rVV10 single point with band energies, 6 runs (spin-polarised): from 2.2 min (40 atoms, 8 k-points, bands at 1 k-point) to 21 min (80 atoms, 12 k-points, bands at 14 k-points, cell with vacuum) on 16 vCPUs (Intel Xeon), summing to 85 min.", "r²SCAN+rVV10 single point with band energies, 2 runs (120 atoms, 8 k-points, bands at 14 k-points, spin-polarised, cell with vacuum): 25 to 30 min each on 32 vCPUs (Intel Xeon).", "HSE06 single point with band energies, 2 runs (40 atoms, 4 k-points, bands at 1 k-point, spin-polarised): 1.8 to 2.6 h each on 32 vCPUs (Intel Xeon).", "PBEsol+U single point, 2 runs (40 atoms, 4 k-points, spin-polarised): 38 s to 13 min each on 16 vCPUs (AMD EPYC).", "PBEsol+U search for the lowest filling of the orbitals (40 atoms, 4 k-points, spin-polarised, light settings): 17 min on 16 vCPUs (Intel Xeon).", "HSE06 single point, unfinished, 4 runs (40 atoms, 4 k-points, spin-polarised, cell with vacuum): 5.0 h each on 32 vCPUs (Intel Xeon), summing to 20 h.", "HSE06 single point, with its SCF unconverged, 2 runs (80 atoms, 2 k-points, spin-polarised, cell with vacuum): 34 to 50 min each on 32 vCPUs (Intel Xeon).", "HSE06 single point, out of memory, 2 runs (80 atoms, 2 k-points, spin-polarised, cell with vacuum): 8 to 12 s each on 16 vCPUs (Intel Xeon).", "Together these used 1032 vCPU-hours.", "These runs were for 6 cuts of its faces together."]}}